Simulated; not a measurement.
{"formula": "Na2TlBiSe4", "space_group": "P2/m", "property": "refractive index and optical absorption", "method": {"name": "r²SCAN+rVV10 by independent particles, moved to HSE06's gap, without excitons, local fields, phonons or spin–orbit coupling", "program": "dft", "known_error": "In our tests on 54 crystals with direct gaps over 1.2 eV, it missed the refractive index measured below the gap by 3% on average, while Abbe numbers were about a quarter too high, and absorption near the edge was often only half the measured."}, "notes": ["If p, d or f levels of Tl and Bi form a band edge, spin–orbit coupling mixes them, which can brighten a weak or forbidden transition, though not one that parity forbids, and can shrink the spread between polarisations.", "The remaining notes are on the crystal's structure and ground state.", "Without spin–orbit coupling, the gap in r²SCAN+rVV10 of a compound of Pb, Bi or Po can be far wider than the real one, as it is in PbTe and Bi₂Te₃."], "caution": "Some of these results are doubtful; see the notes after them.", "structure": {"cell": {"a": 7.125, "b": 4.125, "c": 7.387, "beta": 108.91}, "sites": [["Na", "1a", 0, 0, 0], ["Na", "1e", 0.5, 0.5, 0], ["Tl", "1f", 0, 0.5, 0.5], ["Bi", "1g", 0.5, 0, 0.5], ["Se", "2m", 0.2365, 0, 0.7334], ["Se", "2n", 0.2488, 0.5, 0.258]], "relaxed_in": "r²SCAN+rVV10", "starting_structure": "a calculated one from the Alexandria database"}, "values": {"refractive_index_at_long_wavelengths": 3.19, "electronic_permittivity": 10.2, "refractive_index_at_589_nm": 3.25, "refractive_index_at_589_nm_by_polarisation": {"nearly perpendicular to the bc plane": 3.17, "at 7° from c": 3.18, "along b": 3.39}, "birefringence_at_long_wavelengths": 0.278, "birefringence_at_589_nm": 0.221, "abbe_number": null, "onset_of_direct_absorption_at_1_per_μm_eV": 1.29, "onset_above_band_gap_eV": 0.9, "onset_of_direct_absorption_at_10_per_μm_eV": 1.73, "direct_absorption_at_589_nm_per_μm": 9.7, "efficiency_of_an_ideal_solar_cell_0.5_μm_thick_by_direct_absorption_percent": 5.2}, "ground_state": {"method": "r²SCAN+rVV10", "program": "dft", "energy_above_hull_meV_per_atom": 19, "magnetic_order": "none"}, "notes_on_the_results": {"notes": ["Every transition is moved up by 0.31 eV, which makes the least direct gap 0.87 eV, as in HSE06. The band gap in HSE06 is 0.40 eV, and without phonons nothing is absorbed between the two.", "The transition across r²SCAN+rVV10's least direct gap, at Γ, is forbidden or nearly so: its Kane energy 2|p|²/m is under 0.01 eV. The first transition at that point whose mean Kane energy is 1 eV or more lies 0.43 eV higher.", "Direct absorption that is under 1 per μm, but can still matter in a thick piece, begins at the least direct gap of 0.87 eV.", "Some polarisation reaches 1 per μm at 1.22 eV, and at 1.34 eV all of them do, a spread of 0.11 eV. The first polarisation lies at 5° from a and the last along b, 90° apart.", "Up to 8 eV, the mean ε₂, smoothed by 0.1 eV, has peaks of 7.7 at 1.8 eV, 15 at 3.4 eV and 16 at 4.0 eV.", "Light of 589 nm lies above the direct gap, so the index there is the real part of a complex one, which we haven't tested and which can change fast with the wavelength. The mean index rises by 0.6079 from 656 to 486 nm, for an Abbe number of 3.7, which doesn't count, since the crystal absorbs at or near those wavelengths.", "Sunlight (AM1.5G) offers 67.0 mA/cm² above the band gap of 0.40 eV, of which a film 500 nm thick on a mirror, with no reflection at its front, absorbs 40.0 by direct transitions. With only the radiative loss of a perfect absorber with that gap, a film's efficiency would be 5.2%. With so indirect a gap a real film also absorbs with a phonon's help, as silicon does, and could be far more efficient.", "Spin–orbit coupling, which is left out, narrows the least direct gap by 0.07 eV, and may move the onsets by as much.", "The onsets share the error of HSE06's gap. In our tests on 27 semiconductors to which it gave under 1 eV, HSE06 missed the measured gap by 0.2 eV on average."]}, "run_times": {"this_property": ["HSE06 single point with band energies, 2 runs (8 atoms, 80 k-points): 33 s (bands at 5 k-points) and 46 s (bands at 7 k-points) on 16 vCPUs (Intel Xeon).", "r²SCAN+rVV10 single point with independent-particle optics (8 atoms, 168 k-points, 84-point k-mesh for the optics, 93 bands, k·p interpolation between the k-points): 87 s on 4 vCPUs (Intel Xeon).", "r²SCAN+rVV10 single point with independent-particle optics (8 atoms, 168 k-points, 1 k-point for the optics, 13 empty bands): 47 s on 4 vCPUs (Intel Xeon).", "Together these used 30 vCPU-minutes."]}}